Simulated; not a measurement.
{"formula": "C15H16O2", "space_group": "P2_1", "property": "effective masses", "method": {"name": "r²SCAN+rVV10 without spin–orbit coupling or phonons, as the bare bands' conductivity masses, averaged over each edge's carriers at 300 K", "program": "The DFT code and BoltzTraP2 26.3.1"}, "notes": ["A carrier's mass is the harmonic mean over directions.", "The distance to the next band is the least at one k-point, among the states within 0.1 eV of the edge.", "Values are capped at 50 mₑ. A heavier mass is only rough, and the interpolation's noise can make it far too light.", "Coordinates of k are in the reciprocal axes of the conventional cell.", "The remaining notes are on the crystal's structure and ground state.", "In a crystal of molecules, the gap in r²SCAN+rVV10 was typically 35 to 45% narrower than by G₀W₀ in our tests."], "structure": {"cell": {"a": 8.103, "b": 7.51, "c": 8.835, "beta": 104.47}, "sites": [["C", "2a", 0.0148, 0, 0.2839], ["C", "2a", 0.0453, 0.5598, 0.8845], ["C", "2a", 0.1019, 0.5133, 0.4712], ["C", "2a", 0.1364, 0.7372, 0.8677], ["C", "2a", 0.1358, 0.5262, 0.6462], ["C", "2a", 0.2, 0.4374, 0.9732], ["C", "2a", 0.2286, 0.6904, 0.7384], ["C", "2a", 0.2346, 0.2997, 0.8603], ["C", "2a", 0.2663, 0.5362, 0.4191], ["C", "2a", 0.2813, 0.7478, 0.0152], ["C", "2a", 0.292, 0.4026, 0.7361], ["C", "2a", 0.3543, 0.5643, 0.9951], ["C", "2a", 0.3683, 0.2926, 0.6278], ["C", "2a", 0.3792, 0.5709, 0.8255], ["C", "2a", 0.4045, 0.3974, 0.4904], ["H", "2a", 0.0086, 0.6141, 0.4161], ["H", "2a", 0.0556, 0.0666, 0.0539], ["H", "2a", 0.0424, 0.3841, 0.4343], ["H", "2a", 0.0528, 0.8525, 0.8412], ["H", "2a", 0.1783, 0.379, 0.0793], ["H", "2a", 0.2381, 0.7621, 0.1223], ["H", "2a", 0.2377, 0.5321, 0.2917], ["H", "2a", 0.2545, 0.8041, 0.6711], ["H", "2a", 0.2799, 0.1831, 0.5842], ["H", "2a", 0.3138, 0.6705, 0.4514], ["H", "2a", 0.369, 0.8562, 0.0094], ["H", "2a", 0.4172, 0.3009, 0.401], ["H", "2a", 0.4658, 0.5221, 0.0851], ["H", "2a", 0.4858, 0.2302, 0.6949], ["H", "2a", 0.4718, 0.9632, 0.4716], ["H", "2a", 0.5081, 0.6028, 0.8176], ["O", "2a", 0.1564, 0.9505, 0.3516], ["O", "2a", 0.22, 0.1395, 0.8679]], "relaxed_in": "r²SCAN+rVV10", "starting_structure": "a measured one from the Crystallography Open Database"}, "values": {"electron_mass_mₑ": 4.1, "electron_masses_by_direction_mₑ": {"along b": 1.9, "along [101]": 4.8, "at 5° from [10−1]": "over 50"}, "electron_density_of_states_mass_mₑ": 6.4, "effective_density_of_conduction_states_at_300_K_per_cm3": 4.1e+20, "conduction_bottom_at": "Γ", "distance_to_the_next_conduction_band_eV": 0.01, "hole_mass_mₑ": 17, "hole_masses_by_direction_mₑ": {"along b": 8.4, "at 3° from c": 21, "at 3° from the normal to the bc plane": "over 50"}, "hole_density_of_states_mass_mₑ": 19, "effective_density_of_valence_states_at_300_K_per_cm3": 2.1e+21, "valence_top_at": "zone-boundary point k = (0.5, 0, 0)", "distance_to_the_next_valence_band_eV": 0.0}, "ground_state": {"method": "r²SCAN+rVV10", "program": "dft", "energy_above_hull_meV_per_atom": 179, "magnetic_order": "none"}, "notes_on_the_results": {"notes": ["Electrons, whose edge lies at Γ: 1.94 mₑ along b, 4.82 along [101] and 460 at 5° from [10−1], with a harmonic mean of 4.14. Their density-of-states mass, with all bands and valleys, is 6.42 mₑ. At the edge's own wavevector, the next band lies 0.16 eV higher. Among the states within 0.1 eV of the edge, that vertical distance falls to about 0.01 eV.", "Holes, whose edge lies at the zone-boundary point k = (0.5, 0, 0): 8.43 mₑ along b, 21.0 at 3° from c and 69 at 3° from the normal to the bc plane, with a harmonic mean of 16.6. Their density-of-states mass, with all bands and valleys, is 19.3 mₑ. At the edge's own wavevector, the next band lies 0.27 eV lower. Among the states within 0.1 eV of the edge, that vertical distance falls to zero."], "on_the_method": {"known_error": "We have no test on crystals of molecules or on bands as narrow as its electrons' and holes', whose masses depend strongly on the functional, and whose real carriers often hop as small polarons."}}, "run_times": {"this_property": ["r²SCAN+rVV10 single point with band energies, 7 runs (66 atoms, 3×3×3 k-mesh): from 10 s (bands at 2 k-points) to 3.4 min (bands at 320 k-points) on 16 vCPUs, summing to 8.7 min.", "BoltzTraP2, band interpolation and Boltzmann transport (66 atoms, 6 bands, 565 irreducible k-points): 15 s on 4 vCPUs (Intel Xeon).", "Together these used 2.3 vCPU-hours."]}}